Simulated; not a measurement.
{"material": "amorphous SiO₂/largely crystalline HfO₂ with an oxide layer of 75% V and 25% Ta", "family": "dipole layers between amorphous silica and largely crystalline hafnia", "design": {"dopant": "Ta", "codopant": "V", "share": 75}, "added_cations_1e14_per_cm2": {"Ta": 1.81, "V": 5.44}, "method": "Learned potentials made this structure. NEP89 quenched the two films, and PET-MAD relaxed them, and then, with every mass set to 25 u, melted the middle of the stack at 5000 K, held it at 3200 K for 4.5 ps, cooled it to 1400 K in 9 ps and then to 100 K, and relaxed it. r²SCAN at 500 eV (PAW, Γ point, dipole correction) then relaxed it for up to 12 steps, towards 0.12 eV/Å. Atoms tagged 0 stayed where the potentials put them, and those tagged 2 moved as one body. The undoped stacks' and crystalline oxides' values were calculated beforehand in the DFT code, with the same PAW files. A threshold shift is the vacuum step of a blank, which is the same stack with a layer of HfO₂, less this stack's.", "check_against_measurements": "This method missed its check: for six elements, differences between mean shifts were 0.32 V off, where 0.25 was allowed and predicting no change gives 0.44. That supports a large change's direction, and not its size. The other quantities are unchecked. No measured shift was compared for V.", "limits": "There is no silicon channel, gate metal or fixed charge, and the layer was put at the interface by hand. The potentials have no explicit long-range electrostatics. PET-MAD's energies favour large dipoles more than r²SCAN's do, so it probably exaggerates differences between layers. The slab's free faces can set its gap. The melt's height is fixed by an assumed volume for each oxide, which the added thickness mostly repeats.", "note": "This is one small glass. Its step scatters from glass to glass by 0.6 to 1.2 V, depending on the layer, so only the mean of many is a prediction. A state's shares are as the DFT code divides it among the atoms, and another division would give other shares.", "zero_of_the_shifts": "The blank only adds HfO₂ to HfO₂, which should shift nothing, yet its vacuum step lies 0.26 ± 0.05 V from that of the stack with no layer, for an unknown cause. So the zero of these shifts is unsure by about that much, and those from the blank were mostly more negative than the measured ones.", "threshold_shift_of_all_cells_V": {"mean": -0.383, "standard_error": 0.068, "cells": 124, "mean_from_the_stack_with_no_layer": -0.123}, "r2SCAN": {"vacuum_step_hafnia_less_silica_eV": -1.06, "slab_gap_eV": 1.98, "highest_filled_state_shares": {"O": 0.95, "Si": 0.0, "Hf": 0.05, "Ta": 0.0, "V": 0.0}, "lowest_empty_state_shares": {"O": 0.24, "Si": 0.01, "Hf": 0.01, "Ta": 0.0, "V": 0.74}, "threshold_shift_V": -0.484, "largest_force_left_eV_per_angstrom": 0.066, "dopants": {"Ta": {"effective_coordination_number": 5.67, "oxygen_bond_angstrom": 1.975, "share_of_its_oxygens_on_Si": 0.0, "share_of_its_oxygens_on_Hf": 0.92}, "V": {"effective_coordination_number": 3.69, "oxygen_bond_angstrom": 1.709, "share_of_its_oxygens_on_Si": 0.39, "share_of_its_oxygens_on_Hf": 0.43}}, "Si_O_Si_bridges": 42, "oxygens_on_one_Si": 12, "O_O_bonds": 0}, "structure_from_the_learned_potentials": {"cell_angstrom": [10.5, 10.5, 30.0], "elements": "O Si Si Si O O O Si O O O O O O O Si O O Si Si O O Si O O Si O O Si O Si O Si O Si O O O Si O O O O O Si Si O O O Si O O O O Si O O Si O O O O O Si O Si O Si Si Si O O O O O Hf O Hf O O Hf Hf Hf Hf Hf O O O Hf O O O O Hf O Hf O O O O O O O O O O O O O Hf O Hf Hf O Hf Hf O O O O Hf Hf O O O Hf O O Hf O Hf Hf Hf O O O Hf O O O O Hf O O O O O Ta O O O O O V O V O O O O V V O O O V O V O O O Ta", "tags": "1110101001101010110001001000111010000111111011110110101010000101001110101111211111112121212222212212122212221221222111112111222111222211221221211111111111111111111111111111", "positions_angstrom": [[0.231, 1.38, 13.721], [7.72, 9.793, 10.023], [7.167, 9.884, 16.29], [6.634, 8.382, 7.475], [2.602, 0.319, 14.408], [3.826, 2.789, 8.79], [7.014, 0.751, 10.101], [9.465, 2.589, 8.243], [0.504, 2.255, 7.779], [6.581, 7.172, 12.3], [1.548, 7.368, 18.275], [0.215, 10.23, 7.737], [6.028, 3.015, 10.744], [9.564, 5.928, 6.056], [7.589, 9.317, 11.563], [0.152, 10.073, 6.101], [2.086, 5.814, 11.634], [8.005, 4.66, 10.856], [8.408, 1.641, 5.806], [4.251, 2.934, 7.25], [5.741, 6.997, 7.477], [3.149, 8.769, 16.048], [5.97, 5.375, 7.398], [7.142, 5.053, 6.334], [3.882, 7.614, 11.23], [5.689, 0.572, 6.068], [8.088, 7.968, 6.932], [10.138, 7.206, 8.366], [1.535, 4.322, 11.611], [5.561, 9.683, 16.537], [6.456, 4.504, 10.4], [8.391, 1.663, 7.441], [3.121, 2.092, 10.085], [6.766, 9.087, 8.917], [2.854, 0.858, 6.114], [1.548, 0.157, 5.442], [4.211, 0.313, 5.398], [1.724, 1.213, 9.865], [10.084, 7.956, 9.874], [1.989, 2.943, 18.541], [5.323, 5.417, 11.065], [9.194, 2.901, 12.352], [2.663, 3.298, 11.063], [4.683, 4.481, 6.951], [8.028, 7.849, 12.061], [1.119, 0.792, 14.915], [7.931, 10.424, 17.606], [9.193, 2.439, 9.813], [3.076, 2.492, 6.189], [9.249, 3.63, 10.921], [1.08, 8.014, 10.62], [6.43, 4.784, 8.834], [9.297, 9.425, 9.685], [9.149, 4.119, 7.846], [5.038, 6.703, 11.986], [2.651, 0.53, 7.724], [4.751, 9.34, 13.934], [9.586, 7.378, 6.833], [9.504, 0.503, 5.408], [8.792, 3.213, 5.407], [6.974, 1.133, 5.218], [4.291, 1.129, 10.706], [6.045, 9.573, 6.562], [5.862, 1.461, 10.986], [5.433, 1.809, 7.105], [8.686, 4.574, 6.353], [0.179, 4.361, 10.699], [10.286, 2.938, 13.546], [2.272, 7.427, 11.672], [1.196, 0.878, 8.358], [7.761, 8.412, 15.973], [10.424, 8.464, 5.935], [1.312, 10.298, 20.756], [2.514, 5.108, 20.432], [1.332, 2.562, 21.072], [4.787, 8.045, 17.663], [10.083, 1.251, 22.967], [3.214, 3.304, 20.369], [4.42, 7.818, 21.132], [6.401, 8.448, 19.066], [6.892, 9.476, 20.723], [1.328, 9.103, 17.161], [10.093, 8.94, 20.45], [10.124, 3.523, 20.682], [6.583, 5.03, 24.356], [3.492, 8.914, 19.024], [4.835, 8.982, 24.72], [10.303, 5.123, 19.675], [4.835, 7.614, 23.25], [8.337, 2.786, 21.171], [3.079, 3.779, 22.77], [6.583, 6.497, 22.961], [10.087, 3.779, 22.773], [10.083, 5.028, 24.359], [3.081, 1.25, 22.965], [8.184, 4.134, 16.055], [4.83, 3.732, 24.72], [1.336, 8.978, 24.722], [10.056, 1.964, 19.24], [10.082, 6.498, 22.966], [7.086, 2.076, 19.077], [1.335, 3.732, 24.732], [1.332, 0.921, 24.782], [8.333, 0.925, 24.781], [5.287, 0.066, 20.916], [8.33, 6.176, 24.779], [6.59, 3.777, 22.773], [4.834, 0.923, 24.774], [8.257, 7.869, 21.08], [4.834, 2.364, 23.249], [6.591, 9.027, 22.767], [0.012, 6.125, 17.984], [1.333, 7.613, 23.247], [1.332, 6.175, 24.78], [8.334, 7.615, 23.248], [2.848, 6.971, 20.083], [8.569, 10.404, 20.292], [8.215, 5.939, 14.979], [2.174, 0.356, 17.637], [1.225, 7.731, 21.08], [10.083, 10.275, 24.353], [3.504, 9.868, 20.835], [6.294, 4.003, 16.703], [4.381, 6.296, 13.417], [3.085, 6.499, 22.965], [6.586, 10.278, 24.352], [10.085, 9.028, 22.766], [1.409, 2.128, 15.858], [6.544, 3.496, 20.527], [0.415, 10.064, 15.646], [1.332, 2.366, 23.256], [8.335, 2.368, 23.254], [3.082, 10.275, 24.352], [8.338, 3.733, 24.731], [8.61, 5.438, 17.584], [9.455, 7.655, 18.884], [3.082, 5.027, 24.357], [6.587, 1.249, 22.962], [4.885, 2.7, 21.245], [4.835, 6.175, 24.782], [8.337, 8.982, 24.723], [7.649, 6.755, 19.078], [3.082, 9.027, 22.765], [0.16, 9.907, 18.645], [0.794, 4.618, 16.835], [1.081, 3.806, 13.08], [6.239, 6.473, 17.65], [4.915, 5.008, 17.403], [3.16, 1.206, 19.896], [2.178, 5.96, 14.931], [7.012, 3.016, 14.472], [4.433, 6.649, 16.051], [6.141, 1.166, 12.57], [4.061, 10.139, 15.101], [2.273, 7.938, 13.222], [6.393, 1.526, 14.24], [8.928, 7.973, 13.436], [7.457, 0.352, 15.018], [9.644, 3.567, 14.85], [10.314, 7.401, 16.105], [8.91, 7.428, 15.104], [3.276, 7.022, 14.606], [3.941, 6.363, 18.51], [9.039, 7.22, 10.928], [7.16, 5.295, 20.249], [1.93, 3.405, 16.875], [4.934, 1.305, 15.128], [8.452, 1.396, 18.43], [8.684, 2.39, 17.111], [4.843, 3.969, 19.06], [3.465, 4.024, 16.492], [1.342, 0.973, 19.227]]}, "structure_after_r2SCAN": {"cell_angstrom": [10.5, 10.5, 30.0], "elements": "O Si Si Si O O O Si O O O O O O O Si O O Si Si O O Si O O Si O O Si O Si O Si O Si O O O Si O O O O O Si Si O O O Si O O O O Si O O Si O O O O O Si O Si O Si Si Si O O O O O Hf O Hf O O Hf Hf Hf Hf Hf O O O Hf O O O O Hf O Hf O O O O O O O O O O O O O Hf O Hf Hf O Hf Hf O O O O Hf Hf O O O Hf O O Hf O Hf Hf Hf O O O Hf O O O O Hf O O O O O Ta O O O O O V O V O O O O V V O O O V O V O O O Ta", "tags": "1110101001101010110001001000111010000111111011110110101010000101001110101111211111112121212222212212122212221221222111112111222111222211221221211111111111111111111111111111", "positions_angstrom": [[-0.037, 1.091, 13.71], [7.714, 9.745, 10.057], [6.898, 9.609, 16.234], [6.634, 8.382, 7.475], [2.352, 0.056, 14.397], [3.826, 2.789, 8.79], [7.02, 0.704, 10.157], [9.465, 2.589, 8.243], [0.504, 2.255, 7.779], [6.469, 7.097, 12.289], [1.292, 6.997, 18.24], [0.215, 10.23, 7.737], [5.966, 2.942, 10.731], [9.564, 5.928, 6.056], [7.546, 9.222, 11.579], [0.152, 10.073, 6.101], [1.964, 5.629, 11.744], [7.93, 4.579, 10.889], [8.408, 1.641, 5.806], [4.251, 2.934, 7.25], [5.741, 6.997, 7.477], [2.905, 8.554, 16.086], [5.97, 5.375, 7.398], [7.142, 5.053, 6.334], [3.739, 7.464, 11.303], [5.689, 0.572, 6.068], [8.088, 7.968, 6.932], [10.138, 7.206, 8.366], [1.432, 4.126, 11.687], [5.3, 9.385, 16.476], [6.392, 4.436, 10.392], [8.391, 1.663, 7.441], [3.107, 2.057, 10.068], [6.766, 9.087, 8.917], [2.854, 0.858, 6.114], [1.548, 0.157, 5.442], [4.211, 0.313, 5.398], [1.7, 1.191, 9.863], [10.025, 7.882, 9.892], [1.574, 2.648, 18.523], [5.241, 5.327, 11.059], [9.022, 2.725, 12.333], [2.637, 3.214, 11.095], [4.683, 4.481, 6.951], [7.935, 7.729, 12.037], [0.861, 0.504, 14.904], [7.62, 10.145, 17.576], [9.142, 2.381, 9.79], [3.076, 2.492, 6.189], [9.149, 3.518, 10.946], [0.988, 7.862, 10.691], [6.43, 4.784, 8.834], [9.293, 9.377, 9.734], [9.149, 4.119, 7.846], [4.938, 6.58, 12.019], [2.651, 0.53, 7.724], [4.51, 9.109, 13.896], [9.586, 7.378, 6.833], [9.504, 0.503, 5.408], [8.792, 3.213, 5.407], [6.974, 1.133, 5.218], [4.256, 1.039, 10.623], [6.045, 9.573, 6.562], [5.808, 1.384, 10.973], [5.433, 1.809, 7.105], [8.686, 4.574, 6.353], [0.089, 4.232, 10.767], [10.084, 2.672, 13.554], [2.141, 7.236, 11.739], [1.196, 0.878, 8.358], [7.544, 8.168, 15.886], [10.424, 8.464, 5.935], [0.892, 10.033, 20.796], [2.103, 4.81, 20.342], [0.921, 2.278, 21.07], [4.426, 7.797, 17.65], [9.665, 0.976, 22.965], [2.813, 3.004, 20.354], [4.024, 7.574, 21.136], [6.023, 8.182, 19.034], [6.472, 9.18, 20.715], [1.076, 8.822, 17.203], [9.695, 8.648, 20.463], [9.707, 3.214, 20.693], [6.165, 4.755, 24.354], [3.064, 8.645, 18.994], [4.417, 8.707, 24.718], [9.873, 4.798, 19.676], [4.417, 7.339, 23.248], [7.91, 2.507, 21.161], [2.661, 3.504, 22.768], [6.165, 6.222, 22.959], [9.669, 3.504, 22.771], [9.665, 4.753, 24.356], [2.663, 0.975, 22.962], [7.898, 3.876, 16.026], [4.412, 3.458, 24.718], [0.918, 8.703, 24.72], [9.646, 1.648, 19.255], [9.664, 6.223, 22.963], [6.655, 1.748, 19.07], [0.917, 3.457, 24.73], [0.914, 0.646, 24.78], [7.915, 0.65, 24.779], [4.873, -0.223, 20.928], [7.912, 5.901, 24.777], [6.172, 3.502, 22.77], [4.416, 0.648, 24.772], [7.85, 7.587, 21.066], [4.416, 2.089, 23.247], [6.173, 8.752, 22.765], [-0.312, 5.819, 18.022], [0.915, 7.338, 23.245], [0.914, 5.9, 24.778], [7.916, 7.34, 23.246], [2.482, 6.673, 20.07], [8.155, 10.104, 20.26], [8.005, 5.688, 14.91], [1.797, 0.12, 17.652], [0.842, 7.448, 21.059], [9.665, 10.0, 24.351], [3.09, 9.582, 20.839], [6.016, 3.764, 16.769], [4.333, 6.137, 13.465], [2.667, 6.224, 22.963], [6.168, 10.004, 24.35], [9.667, 8.753, 22.764], [1.119, 1.86, 15.833], [6.124, 3.208, 20.495], [0.192, 9.76, 15.647], [0.914, 2.091, 23.254], [7.917, 2.093, 23.252], [2.664, 10.0, 24.35], [7.92, 3.458, 24.729], [8.301, 5.203, 17.519], [9.123, 7.347, 18.89], [2.664, 4.752, 24.354], [6.169, 0.974, 22.96], [4.478, 2.429, 21.245], [4.417, 5.9, 24.78], [7.919, 8.707, 24.721], [7.274, 6.494, 18.989], [2.664, 8.752, 22.763], [-0.163, 9.565, 18.662], [0.495, 4.373, 16.803], [0.93, 3.479, 13.09], [5.934, 6.276, 17.476], [4.611, 4.736, 17.453], [2.751, 0.922, 19.912], [2.03, 5.44, 14.644], [6.709, 2.83, 14.498], [3.928, 6.318, 16.153], [5.955, 1.015, 12.558], [3.817, 9.877, 15.081], [2.117, 7.7, 13.31], [6.133, 1.319, 14.247], [8.834, 7.755, 13.416], [7.192, 0.129, 15.0], [9.395, 3.29, 14.849], [10.081, 7.112, 16.102], [8.715, 7.167, 15.069], [3.032, 6.635, 14.572], [3.834, 6.113, 18.682], [8.921, 7.125, 10.867], [6.707, 5.004, 20.088], [1.61, 3.136, 16.867], [4.675, 1.062, 15.11], [8.052, 1.114, 18.437], [8.312, 2.15, 17.147], [4.434, 3.618, 19.046], [3.167, 3.735, 16.554], [0.937, 0.68, 19.24]]}, "run_times": ["melt and quench of 2 cells with the learned potential PET-MAD, 64 runs (172 atoms): 4,335 to 5,712 s each on 4 vCPUs (AMD EPYC).", "r²SCAN relaxation, 128 runs (172 atoms): 114 to 1,247 s each on 16 vCPUs (AMD EPYC, Intel Xeon).", "HSE06 single point, 4 runs (172 atoms): 740 to 2,369 s each on 16 vCPUs (AMD EPYC, Intel Xeon)."]}